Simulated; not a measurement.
{"formula": "ZnRh2Se4", "space_group": "Fd-3m", "property": "infrared spectrum", "method": {"name": "r²SCAN, from the harmonic vibrations at Γ and the Born charges", "program": "dft", "known_error": "In our tests of r²SCAN on 200 measured infrared and Raman lines of 41 crystals, half of the frequencies were within 1.6% and nine in ten within 7%, soft ones worst, but no intensity was compared with a measurement."}, "notes": ["By symmetry, the optical modes are A1g + Eg + 3T2g, seen in Raman spectra alone; 4T1u, seen in infrared spectra alone; and 2A2u + 2Eu + T1g + 2T2u, seen in neither.", "Only a few kinds of bond are examined in naming a mode's motion, so it may also stretch others.", "The lines are at their harmonic, transverse frequencies. Stability away from Γ wasn't calculated. Intensities are areas, averaged over directions and for a mole of the formula as it's written. A relative one has the largest as 100, and is null where symmetry forbids the line. Only the main shares of the kinetic energy are given."], "caution": "Some of these results are doubtful; see the notes after them.", "structure": {"origin_choice": 2, "cell": {"a": 10.454}, "sites": [["Zn", "8a", 0.125, 0.125, 0.125], ["Rh", "16d", 0.5, 0.5, 0.5], ["Se", "32e", 0.2623, 0.2623, 0.2623]], "relaxed_in": "r²SCAN", "starting_structure": "a calculated one, made by putting other elements into a structure from the Materials Project or the Crystallography Open Database and relaxing it with the learned potential PET-OMat"}, "values": {"infrared_active_lines": 4, "strongest_line_cm-1": 271, "its_intensity_km_per_mol": 100, "total_intensity_km_per_mol": 262, "highest_polar_longitudinal_frequency_cm-1": 272, "lines": [{"frequency_cm-1": 102, "symmetry": "T2u", "relative_intensity": null, "raman_active": false, "kinetic_energy": "Se 55%, Rh 45%"}, {"frequency_cm-1": 107, "symmetry": "T2g", "relative_intensity": null, "raman_active": true, "kinetic_energy": "Zn 71%, Se 29%"}, {"frequency_cm-1": 109, "symmetry": "T1u", "relative_intensity": 53, "raman_active": false, "kinetic_energy": "Zn 53%, Se 28%, Rh 19%"}, {"frequency_cm-1": 168, "symmetry": "T1g", "relative_intensity": null, "raman_active": false, "kinetic_energy": "Se 100%"}, {"frequency_cm-1": 170, "symmetry": "Eu", "relative_intensity": null, "raman_active": false, "kinetic_energy": "Se 63%, Rh 37%"}, {"frequency_cm-1": 177, "symmetry": "Eg", "relative_intensity": null, "raman_active": true, "kinetic_energy": "Se 100%"}, {"frequency_cm-1": 183, "symmetry": "T1u", "relative_intensity": 91, "raman_active": false, "kinetic_energy": "Se 34%, Rh 33%, Zn 32%", "motion": "stretches Zn–Se"}, {"frequency_cm-1": 208, "symmetry": "T2g", "relative_intensity": null, "raman_active": true, "kinetic_energy": "Se 89%"}, {"frequency_cm-1": 211, "symmetry": "A2u", "relative_intensity": null, "raman_active": false, "kinetic_energy": "Se 100%"}, {"frequency_cm-1": 223, "symmetry": "Eu", "relative_intensity": null, "raman_active": false, "kinetic_energy": "Rh 63%, Se 37%", "motion": "stretches Rh–Se"}, {"frequency_cm-1": 227, "symmetry": "T2g", "relative_intensity": null, "raman_active": true, "kinetic_energy": "Se 82%, Zn 18%", "motion": "stretches Zn–Se"}, {"frequency_cm-1": 235, "symmetry": "T2u", "relative_intensity": null, "raman_active": false, "kinetic_energy": "Rh 55%, Se 45%", "motion": "stretches Rh–Se"}, {"frequency_cm-1": 236, "symmetry": "A1g", "relative_intensity": null, "raman_active": true, "kinetic_energy": "Se 100%"}, {"frequency_cm-1": 243, "symmetry": "T1u", "relative_intensity": 17, "raman_active": false, "kinetic_energy": "Rh 53%, Se 45%", "motion": "stretches Rh–Se"}, {"frequency_cm-1": 250, "symmetry": "A2u", "relative_intensity": null, "raman_active": false, "kinetic_energy": "Rh 100%", "motion": "stretches Rh–Se"}, {"frequency_cm-1": 271, "symmetry": "T1u", "relative_intensity": 100, "raman_active": false, "kinetic_energy": "Rh 60%, Se 39%", "motion": "stretches Rh–Se"}]}, "ground_state": {"method": "r²SCAN", "program": "dft", "energy_above_hull_meV_per_atom": 5, "magnetic_order": "none"}, "notes_on_the_results": {"notes": ["The second strongest line, at 183 cm⁻¹, is 91% as strong as the strongest, so a small error could make them change places.", "The Born charges, as means over directions and each element's atoms, are 1.87 for Zn, 0.46 for Rh and −0.70 for Se. A line's dipole needn't follow from the mean Born charges, since their principal values run from 0.07 to 1.26 for Rh. A flat surface's strongest phonon polariton, at which the permittivity is −1, lies at 272 cm⁻¹.", "The remaining notes are on the crystal's structure and ground state.", "At its size, the gap in r²SCAN is typically 20 to 40% too narrow, by our tests, and can be under half the real one."]}, "run_times": {"this_property": ["r²SCAN DFPT Γ-point phonons, permittivity and Born charges with their ground state (14 atoms, 5×5×5 k-mesh, further k-points of its own for the field's response): 72 s on 16 vCPUs (AMD EPYC)."]}}